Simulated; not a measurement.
{"material": "amorphous SiO₂/largely crystalline HfO₂ with an oxide layer of 50% Rb and 50% Ta", "family": "dipole layers between amorphous silica and largely crystalline hafnia", "design": {"dopant": "Rb", "codopant": "Ta", "share": 50}, "added_cations_1e14_per_cm2": {"Rb": 3.63, "Ta": 3.63}, "method": "Learned potentials made this structure. NEP89 quenched the two films, and PET-MAD relaxed them, and then, with every mass set to 25 u, melted the middle of the stack at 5000 K, held it at 3200 K for 4.5 ps, cooled it to 1400 K in 9 ps and then to 100 K, and relaxed it. r²SCAN at 500 eV (PAW, Γ point, dipole correction) then relaxed it for up to 12 steps, towards 0.12 eV/Å. Atoms tagged 0 stayed where the potentials put them, and those tagged 2 moved as one body. The undoped stacks' and crystalline oxides' values were calculated beforehand in the DFT code, with the same PAW files. A threshold shift is the vacuum step of a blank, which is the same stack with a layer of HfO₂, less this stack's.", "check_against_measurements": "This method missed its check: for six elements, differences between mean shifts were 0.32 V off, where 0.25 was allowed and predicting no change gives 0.44. That supports a large change's direction, and not its size. The other quantities are unchecked. No measured shift was compared for Rb.", "limits": "There is no silicon channel, gate metal or fixed charge, and the layer was put at the interface by hand. The potentials have no explicit long-range electrostatics. PET-MAD's energies favour large dipoles more than r²SCAN's do, so it probably exaggerates differences between layers. The slab's free faces can set its gap. The melt's height is fixed by an assumed volume for each oxide, which the added thickness mostly repeats.", "note": "This is one small glass. Its step scatters from glass to glass by 0.6 to 1.2 V, depending on the layer, so only the mean of many is a prediction. A state's shares are as the DFT code divides it among the atoms, and another division would give other shares.", "zero_of_the_shifts": "The blank only adds HfO₂ to HfO₂, which should shift nothing, yet its vacuum step lies 0.26 ± 0.05 V from that of the stack with no layer, for an unknown cause. So the zero of these shifts is unsure by about that much, and those from the blank were mostly more negative than the measured ones.", "threshold_shift_of_all_cells_V": {"mean": -1.18, "standard_error": 0.084, "cells": 128, "mean_from_the_stack_with_no_layer": -0.916}, "r2SCAN": {"vacuum_step_hafnia_less_silica_eV": 0.374, "slab_gap_eV": 3.542, "highest_filled_state_shares": {"Si": 0.0, "O": 0.95, "Hf": 0.04, "Ta": 0.0, "Rb": 0.0}, "lowest_empty_state_shares": {"Si": 0.3, "O": 0.68, "Hf": 0.0, "Ta": 0.0, "Rb": 0.02}, "threshold_shift_V": -2.227, "largest_force_left_eV_per_angstrom": 0.073, "dopants": {"Rb": {"effective_coordination_number": 5.14, "oxygen_bond_angstrom": 2.878, "share_of_its_oxygens_on_Si": 0.17, "share_of_its_oxygens_on_Hf": 0.67}, "Ta": {"effective_coordination_number": 4.72, "oxygen_bond_angstrom": 1.914, "share_of_its_oxygens_on_Si": 0.06, "share_of_its_oxygens_on_Hf": 0.69}}, "Si_O_Si_bridges": 46, "oxygens_on_one_Si": 3, "O_O_bonds": 0}, "structure_from_the_learned_potentials": {"cell_angstrom": [10.5, 10.5, 30.0], "elements": "Si Si Si O O O O O Si O O O O O O O O O Si O Si O O O Si O O O O O Si O Si O O Si Si O Si Si Si O O O Si O O O Si O O Si O Si Si O O O O O O O O Si O O O Si Si O Si Si Hf O O Hf Hf O Hf O O O O O O Hf O Hf O Hf Hf O O Hf Hf O O O O Hf O O Hf O O O O Hf Hf Hf O Hf O O O O O Hf O O O O O Hf O Hf Hf O Hf O O O Hf O Hf O O O O O Hf O O O O O Ta O Rb O Rb Ta Rb O O Rb O O Ta O O O O Ta", "tags": "10100011001001011011010010101011010110001111011001101101000110010101100012212221222112122222121212221112112111221111212111212122111122222121112111111111111111111111", "positions_angstrom": [[4.885, 8.127, 11.554], [5.356, 6.507, 6.092], [5.472, 1.683, 9.426], [4.18, 5.397, 5.931], [1.628, 4.806, 5.859], [1.114, 8.47, 8.026], [4.647, 2.562, 10.504], [7.291, 3.502, 15.943], [8.049, 5.33, 6.304], [6.78, 2.412, 8.756], [9.772, 0.316, 16.418], [6.089, 2.103, 6.24], [2.906, 4.525, 8.155], [2.782, 2.057, 12.577], [0.042, 10.028, 6.227], [8.654, 3.119, 11.876], [4.974, 6.69, 12.373], [6.75, 5.894, 5.498], [2.949, 5.592, 9.359], [5.876, 9.215, 12.272], [1.043, 8.726, 6.434], [5.464, 7.938, 10.047], [2.514, 9.02, 5.874], [9.442, 9.755, 8.56], [0.967, 1.845, 9.552], [4.476, 9.098, 7.778], [3.337, 8.581, 11.425], [7.927, 3.803, 6.812], [1.75, 10.078, 12.795], [8.487, 1.21, 7.009], [9.659, 4.024, 10.988], [0.194, 3.112, 10.117], [0.017, 8.71, 9.184], [10.454, 5.029, 12.031], [3.513, 2.834, 6.218], [1.447, 1.165, 13.009], [8.887, 1.718, 12.776], [0.571, 7.324, 5.773], [4.574, 1.642, 6.591], [4.758, 7.742, 8.612], [4.281, 2.424, 12.077], [10.463, 1.403, 12.332], [5.987, 0.384, 10.258], [4.658, 3.916, 12.69], [0.358, 5.767, 6.212], [2.186, 1.199, 10.172], [0.819, 9.306, 10.443], [5.62, 6.753, 7.674], [9.351, 6.058, 8.738], [1.574, 5.741, 10.2], [8.926, 4.963, 9.876], [4.083, 9.208, 6.197], [4.08, 5.192, 10.449], [1.28, 5.944, 11.795], [9.804, 0.37, 7.431], [9.669, 7.397, 9.589], [4.896, 7.964, 5.473], [0.142, 5.61, 7.833], [4.504, 1.344, 8.196], [7.871, 0.567, 12.11], [2.591, 5.466, 12.62], [0.369, 1.413, 8.136], [4.37, 0.25, 5.773], [4.114, 5.316, 12.068], [9.456, 5.36, 5.477], [1.056, 7.498, 12.151], [3.315, 7.041, 8.778], [1.758, 8.902, 11.707], [6.309, 0.253, 11.845], [8.207, 6.273, 7.624], [3.06, 4.377, 6.532], [7.349, 2.369, 7.22], [7.885, 8.968, 20.567], [9.955, 5.185, 24.471], [6.458, 7.992, 24.526], [8.309, 2.223, 20.206], [1.209, 9.143, 24.096], [9.957, 10.435, 24.472], [8.206, 3.892, 24.1], [2.319, 10.33, 16.125], [1.207, 7.673, 22.705], [1.205, 5.148, 22.513], [2.956, 5.185, 24.467], [1.237, 1.558, 14.541], [3.948, 0.186, 18.349], [2.957, 1.309, 22.997], [8.298, 2.485, 18.307], [8.209, 9.142, 24.1], [6.454, 2.742, 24.527], [6.456, 1.306, 23.002], [1.206, 3.893, 24.095], [8.204, 2.421, 22.714], [6.977, 3.897, 20.557], [2.958, 6.559, 22.997], [8.152, 5.509, 20.244], [4.715, 10.398, 22.514], [7.995, 0.044, 19.429], [2.958, 7.995, 24.522], [4.712, 5.149, 22.515], [4.707, 3.893, 24.097], [2.916, 3.641, 20.497], [2.966, 6.612, 20.946], [0.945, 10.465, 20.413], [8.208, 7.672, 22.711], [7.316, 6.367, 15.559], [6.66, 0.648, 17.096], [8.206, 5.146, 22.517], [4.64, 7.279, 20.101], [0.175, 7.565, 19.444], [2.866, 1.975, 19.038], [4.71, 7.673, 22.709], [9.955, 1.307, 23.0], [1.818, 8.767, 19.606], [9.552, 3.93, 20.419], [10.226, 2.84, 16.497], [6.623, 6.796, 20.932], [8.206, 10.396, 22.517], [5.901, 0.503, 19.019], [6.456, 5.183, 24.474], [10.0, 1.298, 20.91], [4.901, 5.436, 19.394], [4.127, 7.889, 18.324], [1.205, 10.398, 22.513], [8.238, 1.739, 16.451], [9.96, 7.994, 24.523], [2.692, 9.125, 17.749], [4.711, 9.143, 24.098], [1.205, 2.422, 22.706], [1.025, 4.553, 20.493], [0.981, 5.63, 18.767], [6.461, 1.426, 20.846], [10.099, 6.255, 20.914], [6.458, 6.556, 23.001], [4.708, 2.423, 22.708], [9.956, 6.558, 22.999], [6.457, 10.433, 24.476], [2.958, 10.435, 24.466], [4.845, 2.467, 19.042], [2.955, 2.745, 24.521], [5.89, 9.15, 19.974], [4.951, 3.891, 20.516], [2.658, 1.014, 20.794], [9.957, 2.744, 24.524], [10.006, 9.046, 20.707], [0.403, 8.078, 17.486], [5.324, 1.293, 12.666], [0.983, 6.912, 16.059], [8.588, 7.538, 19.297], [8.384, 7.096, 12.977], [7.555, 5.352, 18.304], [4.54, 1.635, 15.535], [8.055, 5.077, 16.563], [4.564, 5.799, 16.56], [1.04, 3.11, 19.022], [2.625, 7.781, 16.099], [8.114, 8.696, 16.775], [0.035, 7.333, 14.626], [1.907, 5.124, 16.133], [0.884, 4.064, 17.332], [2.285, 2.609, 16.989], [8.542, 1.751, 14.314], [1.293, 0.549, 18.422], [9.95, 5.422, 16.662], [0.982, 1.074, 16.391]]}, "structure_after_r2SCAN": {"cell_angstrom": [10.5, 10.5, 30.0], "elements": "Si Si Si O O O O O Si O O O O O O O O O Si O Si O O O Si O O O O O Si O Si O O Si Si O Si Si Si O O O Si O O O Si O O Si O Si Si O O O O O O O O Si O O O Si Si O Si Si Hf O O Hf Hf O Hf O O O O O O Hf O Hf O Hf Hf O O Hf Hf O O O O Hf O O Hf O O O O Hf Hf Hf O Hf O O O O O Hf O O O O O Hf O Hf Hf O Hf O O O Hf O Hf O O O O O Hf O O O O O Ta O Rb O Rb Ta Rb O O Rb O O Ta O O O O Ta", "tags": "10100011001001011011010010101011010110001111011001101101000110010101100012212221222112122222121212221112112111221111212111212122111122222121112111111111111111111111", "positions_angstrom": [[4.9, 8.145, 11.551], [5.356, 6.507, 6.092], [5.478, 1.684, 9.43], [4.18, 5.397, 5.931], [1.628, 4.806, 5.859], [1.114, 8.47, 8.026], [4.684, 2.586, 10.497], [7.834, 3.786, 15.968], [8.049, 5.33, 6.304], [6.78, 2.412, 8.756], [10.212, 0.595, 16.584], [6.089, 2.103, 6.24], [2.906, 4.525, 8.155], [2.804, 2.063, 12.477], [0.042, 10.028, 6.227], [8.697, 3.089, 11.868], [4.973, 6.716, 12.369], [6.75, 5.894, 5.498], [2.964, 5.587, 9.364], [5.888, 9.239, 12.264], [1.043, 8.726, 6.434], [5.472, 7.949, 10.037], [2.514, 9.02, 5.874], [9.442, 9.755, 8.56], [1.024, 1.868, 9.523], [4.476, 9.098, 7.778], [3.351, 8.596, 11.391], [7.927, 3.803, 6.812], [1.782, 10.087, 12.784], [8.487, 1.21, 7.009], [9.686, 4.02, 10.996], [0.24, 3.106, 10.138], [0.017, 8.71, 9.184], [10.468, 5.039, 12.031], [3.513, 2.834, 6.218], [1.517, 1.18, 13.045], [8.957, 1.722, 12.813], [0.571, 7.324, 5.773], [4.574, 1.642, 6.591], [4.758, 7.742, 8.612], [4.314, 2.446, 12.069], [10.525, 1.4, 12.372], [6.033, 0.406, 10.268], [4.689, 3.939, 12.683], [0.358, 5.767, 6.212], [2.279, 1.209, 10.043], [0.816, 9.337, 10.432], [5.62, 6.753, 7.674], [9.351, 6.058, 8.738], [1.579, 5.711, 10.181], [8.958, 4.938, 9.857], [4.083, 9.208, 6.197], [4.102, 5.205, 10.445], [1.294, 5.942, 11.773], [9.804, 0.37, 7.431], [9.67, 7.398, 9.581], [4.896, 7.964, 5.473], [0.142, 5.61, 7.833], [4.504, 1.344, 8.196], [7.907, 0.56, 12.179], [2.603, 5.476, 12.597], [0.369, 1.413, 8.136], [4.37, 0.25, 5.773], [4.134, 5.335, 12.067], [9.456, 5.36, 5.477], [1.054, 7.504, 12.067], [3.315, 7.041, 8.778], [1.779, 8.922, 11.689], [6.344, 0.274, 11.861], [8.207, 6.273, 7.624], [3.06, 4.377, 6.532], [7.349, 2.369, 7.22], [8.438, 9.274, 20.655], [10.512, 5.491, 24.526], [7.015, 8.298, 24.581], [8.858, 2.54, 20.278], [1.765, 9.449, 24.15], [10.514, 10.741, 24.527], [8.762, 4.199, 24.155], [2.796, 10.632, 16.178], [1.764, 7.979, 22.76], [1.762, 5.455, 22.568], [3.512, 5.492, 24.522], [1.422, 1.628, 14.559], [4.48, 0.51, 18.39], [3.514, 1.616, 23.052], [8.776, 2.779, 18.372], [8.765, 9.448, 24.155], [7.01, 3.049, 24.582], [7.012, 1.612, 23.057], [1.763, 4.199, 24.15], [8.761, 2.728, 22.768], [7.527, 4.214, 20.612], [3.514, 6.865, 23.052], [8.71, 5.818, 20.3], [5.272, 10.705, 22.569], [8.52, 0.347, 19.508], [3.514, 8.302, 24.577], [5.269, 5.456, 22.57], [5.264, 4.199, 24.152], [3.46, 3.953, 20.547], [3.501, 6.921, 20.987], [1.491, 10.767, 20.489], [8.764, 7.978, 22.766], [7.87, 6.64, 15.627], [7.137, 0.916, 17.173], [8.762, 5.452, 22.572], [5.193, 7.593, 20.179], [0.718, 7.879, 19.494], [3.404, 2.298, 19.096], [5.266, 7.98, 22.764], [10.511, 1.613, 23.054], [2.364, 9.083, 19.646], [10.109, 4.24, 20.451], [10.728, 3.137, 16.539], [7.186, 7.116, 20.988], [8.763, 10.703, 22.572], [6.431, 0.81, 19.124], [7.013, 5.489, 24.529], [10.556, 1.608, 20.961], [5.464, 5.753, 19.474], [4.697, 8.223, 18.403], [1.762, 10.704, 22.568], [8.688, 1.993, 16.544], [10.516, 8.301, 24.578], [3.257, 9.451, 17.819], [5.267, 9.449, 24.152], [1.761, 2.728, 22.76], [1.585, 4.881, 20.535], [1.51, 5.943, 18.784], [7.003, 1.75, 20.914], [10.677, 6.563, 20.961], [7.015, 6.863, 23.056], [5.264, 2.73, 22.762], [10.513, 6.864, 23.053], [7.014, 10.739, 24.53], [3.515, 10.742, 24.52], [5.382, 2.777, 19.115], [3.511, 3.051, 24.576], [6.434, 9.464, 20.066], [5.501, 4.202, 20.594], [3.211, 1.325, 20.831], [10.514, 3.051, 24.579], [10.554, 9.354, 20.769], [0.92, 8.374, 17.527], [5.371, 1.331, 12.662], [1.566, 7.224, 16.126], [9.142, 7.845, 19.372], [8.846, 7.681, 13.248], [8.149, 5.644, 18.34], [5.059, 1.883, 15.597], [8.63, 5.341, 16.602], [5.161, 6.11, 16.692], [1.602, 3.444, 19.044], [3.211, 8.08, 16.196], [8.553, 8.963, 16.941], [0.692, 7.677, 14.657], [2.494, 5.43, 16.191], [1.432, 4.364, 17.348], [2.782, 2.87, 16.986], [8.688, 1.774, 14.364], [1.802, 0.866, 18.488], [10.523, 5.716, 16.649], [1.433, 1.343, 16.494]]}, "run_times": ["melt and quench of 2 cells with the learned potential PET-MAD, 64 runs (164 atoms): 2,657 to 6,683 s each on 4 vCPUs (AMD EPYC, Intel Xeon).", "r²SCAN relaxation, 128 runs (164 atoms): 102 to 1,099 s each on 16 vCPUs (AMD EPYC, Intel Xeon).", "HSE06 single point, 4 runs (164 atoms): 450 to 1,037 s each on 16 vCPUs (AMD EPYC, Intel Xeon)."]}